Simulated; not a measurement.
{"formula": "SrCu2SiS4", "space_group": "I222", "property": "effective masses", "method": {"name": "r²SCAN without spin–orbit coupling or phonons, as the bare bands' conductivity masses, averaged over each edge's carriers at 300 K", "program": "The DFT code and BoltzTraP2 26.3.1"}, "notes": ["A carrier's mass is the harmonic mean over directions.", "The distance to the next band is the least at one k-point, among the states within 0.1 eV of the edge.", "Coordinates of k are in the reciprocal axes of the conventional cell.", "The remaining notes are on the crystal's structure and ground state.", "r²SCAN puts Cu's and Ag's filled d levels too high, so such a compound's gap is typically 0.6 to 1.1 eV too narrow, and can close."], "caution": "Some of these results are doubtful; see the notes after them.", "values": {"electron_mass_mₑ": 0.47, "electron_masses_by_direction_mₑ": {"along c": 0.37, "along a": 0.49, "along b": 0.59}, "electron_density_of_states_mass_mₑ": 0.47, "effective_density_of_conduction_states_at_300_K_per_cm3": 8e+18, "conduction_bottom_at": "zone-boundary point k = (0, 0, 1)", "distance_to_the_next_conduction_band_eV": 1.03, "hole_mass_mₑ": 0.52, "hole_masses_by_direction_mₑ": {"along b": 0.39, "along c": 0.59, "along a": 0.66}, "hole_density_of_states_mass_mₑ": 0.51, "effective_density_of_valence_states_at_300_K_per_cm3": 9.2e+18, "valence_top_at": "zone-boundary point k = (0, 0, 1)", "distance_to_the_next_valence_band_eV": 1.37}, "structure": {"cell": {"a": 6.17, "b": 6.789, "c": 7.741}, "sites": [["Sr", "2a", 0, 0, 0], ["Cu", "4j", 0, 0.5, 0.179], ["Si", "2c", 0, 0, 0.5], ["S", "8k", 0.2008, 0.1801, 0.34]], "relaxed_in": "r²SCAN", "starting_structure": "a calculated one from the Alexandria database"}, "ground_state": {"method": "r²SCAN", "program": "dft", "energy_above_hull_meV_per_atom": 39, "magnetic_order": "none"}, "notes_on_the_results": {"notes": ["The gap of these bands, 1.13 eV, is well under HSE06's with spin–orbit coupling, 1.89, so their edges may be other states than the real ones, or have other shapes."], "on_the_method": {"known_error": "These bands' gap is far from HSE06's, which our tests don't cover, and a light band's mass can then be off by a factor of two or more."}}, "run_times": {"this_property": ["r²SCAN single point with band energies, 4 runs (8 atoms, 4×4×4 k-mesh): from 12 s (bands at 35 k-points) to 19 s (bands at 141 k-points) on 4 vCPUs (AMD EPYC), summing to 62 s.", "r²SCAN single point with band energies, 2 runs (8 atoms, 4×4×4 k-mesh, bands at 320 k-points): 11 s each on 16 vCPUs (AMD EPYC).", "BoltzTraP2, band interpolation and Boltzmann transport (8 atoms, 2 bands, 318 irreducible k-points): 21 s on 4 vCPUs (AMD EPYC).", "Together these used 11 vCPU-minutes."]}}